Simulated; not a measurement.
{"material": "ReSi on diamond(001)", "family": "contacts to diamond", "design": {"semiconductor": "diamond", "face": "(001)", "contact": "ReSi", "termination": null}, "name": "ReSi on diamond(001)", "semiconductor": "diamond", "semiconductor_face": "(001)", "contact": "ReSi", "contact_structure": "relaxed from COD 4124670", "contact_space_group": "P2_13", "spin": "none, so any magnetic order is left out", "terminating_element": null, "segregated_element": null, "method": "Periodic cells of alternating semiconductor and contact, each with two interfaces and its own orientation of the contact, which takes the strain. The learned potential PET-MAD chose each cell's endings and arrangement. Our DFT code then relaxed all but the semiconductor's middle in r²SCAN (PAW, 480 eV). A barrier joins r²SCAN's Fermi level to the bulk's HSE06 band edges through the electrostatic potential in that middle, with spin–orbit coupling in the valence edge. It and the interface energy are means of the cell's two interfaces. The interface energy is against the bulk semiconductor and the strained contact, whose strain energy is the learned potential's, at the chemical potentials given, which are in the middle of any range that is left free, and against the pure element for any added atoms. That with no reservoir has each cell at the potentials that favour it least, of those that the two crystals allow. A relaxation has settled once its forces are under 0.12 eV/Å and the next step promises under 0.03 eV, or once they are under 0.35 eV/Å and two steps have gained under 0.03 eV.", "check_against_measurements": {"summary": "This method failed its comparison with measurements on such contacts. Against published hole barriers of 38 contacts on bare or terminated diamond, it was 0.62 eV off (root mean square), and 0.31 eV too high on average. The difference between two contacts or terminations was 0.66 eV off, which ties with the 0.67 eV of predicting none. Compounds and interface energies are unchecked. That comparison came before terminated faces were made to keep their order, and a rerun of most of those cases was no better. The calculated gap is 5.30 eV, against a measured 5.47 (as quoted by Baumann and Nemanich, Journal of Applied Physics 83, 2072, 1998). So these values are this method's, and aren't known to be a real contact's.", "properties": {}}, "notes": ["with one cell, the barrier is that of the arrangement found, and another search could give a different one", "every interface is clean and at 0 K; the search lets the outer 3 to 4 Å of each crystal mix, which for a reactive metal can take up most or all of the contact, as that may be only 11 Å thick", "the search is short and can miss the lowest arrangement, and the barriers have no image lowering or band bending", "the k-mesh is shifted to leave out the zone's centre, so states at a band's very edge aren't sampled; a negative barrier means that the Fermi level lies in the band, and its size is rough", "VASP supplied the band edges' small steps from the k-mesh to the true extrema, and the spin–orbit shift"], "electron_barrier_eV": 4.69, "hole_barrier_eV": 0.6, "hse06_band_gap_eV": 5.3, "interface_energy_J_per_m2": 3.84, "interface_energy_with_no_reservoir_J_per_m2": 3.84, "values_are": "means over the cells", "cells_without_a_result": 0, "barrier_standard_error_eV": 0.14, "barrier_standard_error_is": "from the 0.14 eV by which such a contact's cells usually scatter", "chemical_potentials_against_the_elements_eV": {"C": 0.0, "Re": -0.29, "Si": -0.29}, "cells": [{"contact_face": "(100)", "contact_strains_percent": [5.6, 5.6], "area_angstrom2": 25.4, "formula": "C84Re14Si14", "electron_barrier_eV": 4.69, "hole_barrier_eV": 0.6, "interface_energy_J_per_m2": 3.84, "k_mesh": [6, 6, 1], "largest_force_eV_per_angstrom": 0.27, "relaxation_settled": true, "thickest_mixed_layer_angstrom": 0.0, "contact_atoms": 28, "contact_atoms_over_3.6_angstrom_from_the_semiconductors": 20, "structure_from_the_learned_potential": {"lattice_angstrom": [[5.035, 0.0, 0.0], [0.0, 5.035, 0.0], [1.256, -1.808, 35.241]], "species": ["Si", "Si", "Re", "Re", "Si", "Si", "Re", "C", "C", "C", "C", "C", "C", "C", "C", "C", "C", "C", "C", "C", "C", "C", "C", "C", "C", "C", "C", "C", "C", "C", "C", "C", "C", "C", "C", "C", "C", "C", "C", "C", "C", "C", "C", "C", "C", "C", "C", "C", "C", "C", "C", "C", "C", "C", "C", "C", "C", "C", "C", "C", "C", "C", "C", "C", "C", "C", "C", "C", "C", "C", "C", "C", "C", "C", "C", "C", "C", "C", "C", "C", "C", "C", "C", "C", "C", "C", "C", "C", "C", "C", "C", "Re", "Si", "Si", "Re", "Re", "Si", "Si", "Re", "Re", "Si", "Si", "Re", "Re", "Si", "Si", "Re", "Re", "Si", "Si", "Re", "Re"], "cartesian_positions_angstrom": [[1.454, 2.994, -13.943], [3.958, 1.342, -13.097], [1.29, 0.289, -12.952], [2.547, 2.803, -11.745], [4.952, 3.8, -11.628], [2.57, 0.438, -10.86], [5.039, 1.507, -10.738], [2.524, 3.834, -9.809], [5.028, 3.625, -9.768], [1.245, 3.769, -8.942], [3.789, 3.764, -8.935], [4.252, 1.256, -8.79], [0.798, 1.265, -8.782], [1.206, -0.004, -8.03], [3.834, -0.007, -8.024], [3.815, 2.505, -8.009], [1.228, 2.514, -8.011], [2.523, 0.024, -7.17], [2.514, 2.489, -7.158], [5.041, 5.002, -7.062], [5.038, 2.56, -7.063], [2.518, 3.774, -6.266], [2.522, 1.258, -6.246], [5.032, 1.26, -6.21], [5.037, 3.779, -6.179], [1.262, 1.259, -5.349], [3.77, 1.262, -5.345], [3.766, 3.779, -5.338], [1.272, 3.779, -5.335], [3.764, 2.521, -4.448], [1.272, 2.517, -4.448], [1.268, 0.004, -4.448], [3.766, 0.003, -4.45], [2.518, 2.518, -3.561], [2.518, 0.0, -3.561], [0.0, 2.518, -3.561], [0.0, 0.0, -3.561], [2.518, 3.777, -2.67], [2.518, 1.259, -2.67], [0.0, 3.777, -2.67], [0.0, 1.259, -2.67], [3.777, 1.259, -1.78], [3.777, 3.777, -1.78], [1.259, 1.259, -1.78], [1.259, 3.777, -1.78], [3.777, 2.518, -0.89], [3.777, 5.036, -0.89], [1.259, 2.518, -0.89], [1.259, 5.036, -0.89], [0.0, 0.0, 0.0], [0.0, 2.518, 0.0], [2.518, 0.0, 0.0], [2.518, 2.518, 0.0], [0.0, 1.259, 0.89], [0.0, 3.777, 0.89], [2.518, 1.259, 0.89], [2.518, 3.777, 0.89], [1.259, 3.777, 1.78], [1.259, 1.259, 1.78], [3.777, 3.777, 1.78], [3.777, 1.259, 1.78], [1.259, 0.0, 2.67], [1.259, 2.518, 2.67], [3.777, 0.0, 2.67], [3.777, 2.518, 2.67], [2.518, 2.518, 3.561], [2.518, 0.0, 3.561], [5.036, 2.518, 3.561], [5.036, 0.0, 3.561], [0.005, 3.776, 4.444], [2.514, 3.774, 4.439], [0.0, 1.261, 4.447], [2.514, 1.261, 4.449], [3.774, 3.773, 5.292], [3.777, 1.256, 5.32], [1.255, 1.261, 5.349], [1.263, 3.779, 5.37], [3.772, 4.988, 6.18], [3.776, 2.558, 6.181], [1.255, 0.03, 6.267], [1.264, 2.492, 6.282], [2.54, 5.038, 7.113], [5.002, 5.034, 7.117], [2.571, 2.52, 7.135], [4.989, 2.522, 7.134], [4.573, 1.251, 7.901], [2.982, 1.254, 7.906], [2.52, 3.785, 8.047], [5.022, 3.779, 8.059], [3.765, 3.934, 8.873], [1.26, 3.687, 8.921], [3.764, 0.984, 9.86], [1.316, 2.063, 9.982], [3.682, 3.713, 10.734], [1.279, 4.728, 10.855], [0.027, 2.205, 12.066], [2.694, 1.145, 12.215], [0.19, 4.53, 13.051], [2.537, 3.48, 13.166], [3.796, 0.942, 14.375], [1.095, 2.028, 14.45], [3.631, 3.674, 15.349], [1.259, 4.757, 15.436], [0.054, 2.238, 16.655], [2.718, 1.164, 16.722], [0.197, 4.553, 17.632], [2.568, 3.48, 17.705], [3.778, 0.961, 18.918], [1.11, 2.042, 19.009], [3.62, 3.691, 19.908], [1.275, 4.772, 19.978], [0.026, 2.236, 21.193]]}, "structure_relaxed_in_r2scan": {"lattice_angstrom": [[5.035, 0.0, 0.0], [0.0, 5.035, 0.0], [1.26, -1.753, 35.175]], "species": ["Si", "Si", "Re", "Re", "Si", "Si", "Re", "C", "C", "C", "C", "C", "C", "C", "C", "C", "C", "C", "C", "C", "C", "C", "C", "C", "C", "C", "C", "C", "C", "C", "C", "C", "C", "C", "C", "C", "C", "C", "C", "C", "C", "C", "C", "C", "C", "C", "C", "C", "C", "C", "C", "C", "C", "C", "C", "C", "C", "C", "C", "C", "C", "C", "C", "C", "C", "C", "C", "C", "C", "C", "C", "C", "C", "C", "C", "C", "C", "C", "C", "C", "C", "C", "C", "C", "C", "C", "C", "C", "C", "C", "C", "Re", "Si", "Si", "Re", "Re", "Si", "Si", "Re", "Re", "Si", "Si", "Re", "Re", "Si", "Si", "Re", "Re", "Si", "Si", "Re", "Re"], "cartesian_positions_angstrom": [[1.38, 2.997, -13.943], [3.9, 1.264, -13.091], [1.281, 0.293, -12.946], [2.533, 2.818, -11.784], [4.984, 3.753, -11.647], [2.561, 0.499, -10.796], [5.038, 1.434, -10.745], [2.519, 3.88, -9.804], [5.028, 3.698, -9.761], [1.25, 3.784, -8.94], [3.782, 3.776, -8.938], [4.256, 1.253, -8.78], [0.782, 1.261, -8.776], [1.207, -0.005, -8.017], [3.835, -0.012, -8.012], [3.817, 2.519, -8.017], [1.223, 2.52, -8.02], [2.519, 0.015, -7.173], [2.519, 2.488, -7.174], [5.042, 4.987, -7.059], [5.04, 2.569, -7.071], [2.524, 3.768, -6.262], [2.52, 1.254, -6.255], [5.04, 1.26, -6.214], [5.038, 3.774, -6.171], [1.268, 1.259, -5.343], [3.774, 1.26, -5.344], [3.769, 3.772, -5.327], [1.275, 3.771, -5.332], [3.768, 2.512, -4.446], [1.267, 2.514, -4.447], [1.266, -0.002, -4.452], [3.769, 0.001, -4.45], [2.518, 2.518, -3.561], [2.518, 0.0, -3.561], [0.0, 2.518, -3.561], [0.0, 0.0, -3.561], [2.518, 3.777, -2.67], [2.518, 1.259, -2.67], [0.0, 3.777, -2.67], [0.0, 1.259, -2.67], [3.777, 1.259, -1.78], [3.777, 3.777, -1.78], [1.259, 1.259, -1.78], [1.259, 3.777, -1.78], [3.777, 2.518, -0.89], [3.777, 5.036, -0.89], [1.259, 2.518, -0.89], [1.259, 5.036, -0.89], [0.0, 0.0, 0.0], [0.0, 2.518, 0.0], [2.518, 0.0, 0.0], [2.518, 2.518, 0.0], [0.0, 1.259, 0.89], [0.0, 3.777, 0.89], [2.518, 1.259, 0.89], [2.518, 3.777, 0.89], [1.259, 3.777, 1.78], [1.259, 1.259, 1.78], [3.777, 3.777, 1.78], [3.777, 1.259, 1.78], [1.259, 0.0, 2.67], [1.259, 2.518, 2.67], [3.777, 0.0, 2.67], [3.777, 2.518, 2.67], [2.518, 2.518, 3.561], [2.518, 0.0, 3.561], [5.036, 2.518, 3.561], [5.036, 0.0, 3.561], [0.007, 3.777, 4.446], [2.514, 3.777, 4.448], [-0.001, 1.258, 4.452], [2.52, 1.257, 4.457], [3.779, 3.776, 5.296], [3.78, 1.257, 5.333], [1.257, 1.261, 5.357], [1.259, 3.775, 5.372], [3.778, 4.985, 6.188], [3.777, 2.561, 6.179], [1.262, 0.026, 6.277], [1.258, 2.493, 6.281], [2.556, 5.032, 7.134], [5.003, 5.029, 7.132], [2.568, 2.532, 7.125], [4.985, 2.525, 7.128], [4.561, 1.257, 7.886], [2.998, 1.268, 7.889], [2.522, 3.774, 8.054], [5.024, 3.766, 8.058], [3.765, 3.86, 8.876], [1.26, 3.673, 8.919], [3.78, 1.082, 9.857], [1.304, 2.019, 9.91], [3.724, 3.798, 10.761], [1.275, 4.733, 10.899], [0.022, 2.221, 12.058], [2.643, 1.251, 12.206], [0.122, 4.552, 13.057], [2.521, 3.566, 13.138], [3.806, 1.032, 14.361], [1.161, 2.049, 14.435], [3.658, 3.749, 15.312], [1.284, 4.764, 15.409], [0.004, 2.247, 16.603], [2.656, 1.233, 16.715], [0.139, 4.562, 17.574], [2.522, 3.548, 17.687], [3.802, 1.031, 18.881], [1.14, 2.046, 18.978], [3.68, 3.747, 19.854], [1.289, 4.764, 19.929], [0.004, 2.23, 21.153]]}}], "run_times": ["structure search with the learned potential PET-MAD (112 atoms): 606 s on 16 vCPUs (AMD EPYC).", "r²SCAN relaxation in our DFT code (112 atoms): 459 s on 16 vCPUs (Intel Xeon).", "r²SCAN single point in our DFT code (112 atoms): 182 s on 16 vCPUs (AMD EPYC)."]}